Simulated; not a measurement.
{"step": "Si3H8* → SiH3SiH2SiH2* + H*", "covered_by": "Br*, 8 in the cell, or 6.4 a nm²", "face": "tetragonal WSi₂(112)", "about": "Part of a network of reactions for the thermal atomic layer deposition of WSi2 on itself. The slab was cut from the crystal at rev-vdW-DF2's lattice (a = 3.226, c = 7.858 Å), and is 8.4 Å thick, with its lowest 57% of atoms held and Si outermost. In rev-vdW-DF2 it had the lowest surface energy of 19 endings of 9 low-index faces that aren't polar, each in its smallest cell, at chemical potentials midway between those of the film's equilibria with its two neighbouring solids. In rev-vdW-DF2's tests of this slab with Cl, CO and an adatom, a finer k-mesh than the energies' moved an energy of adsorption by up to 0.005 eV (0.3%), a wider cell (where the site was the same) by 0.04 eV (2.4%), and more held layers by 0.09 eV (5.5%), where the percentages are of those energies' mean size. Its outer atoms shift off their symmetric places, in patterns that lie within 0.02 eV a cell of one another. The film is taken to be this form of the crystal, though it may grow in another, or be amorphous.", "method": "Plane-wave PAW DFT in our DFT code. rev-vdW-DF2 made the structures and vibrations, from starts that learned potentials proposed, and r²SCAN+rVV10, optB88-vdW and RPBE are single points on those structures. optB88-vdW is close kin to rev-vdW-DF2, so their agreement shows little. RPBE has no dispersion, so it binds large fragments too weakly, to the slab and to each other. A star marks what is adsorbed. Energies are electronic, with no zero-point energy unless they say so. PET-MAD ran with D3 dispersion. The slab is W24Si60, with its lowest 48 atoms held, in a cell of 1.24 nm² by 30 Å, with a dipole correction. Its k-mesh is 2×2 shifted for structures and 3×3 for energies, which are extrapolated from a Gaussian smearing of 0.2 eV. Each energy had a search for lower electronic states. rev-vdW-DF2's also tested for a magnet, and the other methods have spin only where it found one. In a bond or a structure the slab's atoms are marked (s) and the layer's (l), and z is from the slab's highest atom under the layer alone. Atoms count as bonded within 1.22 times the sum of their covalent radii plus 0.1 Å, and hollows of different stacking aren't told apart. Wavenumbers are with the slab held still, so by the reduced mass the stretch of a bond to one of its atoms is too low, by up to about half where that atom is much the lighter. The layer is held still too, so the stretch of a heavy atom's bond to one of its light atoms can be several times too low. The layer's copies are spectators, and whatever the equation names is added to them. Every structure has that same count, which stay whole on the slab but are arranged anew, and its energy is taken against the layer alone, as its own search arranged it, which needn't be the lowest way. What is added can squeeze the spectators into the rest of a small cell, which can cost more than on a wide face at this coverage. Only a metal atom that is added, bare or in a complex, may bond to spectators, and not if one of its ligands is their like. Any other bond to one counts as another species, and so as another step. Whether such a layer would form, or last at a process's temperature, isn't tested here. Each reactant and product is at its lowest found, in a cell of its own with the whole layer. But Si3H8* was sought by landing the free molecule, so a lower form may lie behind a barrier. A path may pass through such a form, and the values still count from the given one.", "the_layer_alone_in_rev-vdW-DF2": {"copies_by_their_bonds": {"Br to 1 Si": 6, "Br to 1 Si and 1 W": 2}, "it_rebuilds_the_face": "It moves atoms of the slab by up to about 0.9 Å."}, "search": "The learned potential PET-MAD began 18 scans and 40 guesses with the bonds half made, tried tops in 80 further arrangements of the spectators, and refined the lowest. DFT tried 3 of its lowest paths, and a lower one may exist. Moves between sites, of the spectators too, are taken to be faster than the step.", "known_errors": ["Against 15 barriers of small molecules on Ru, Rh, Ir and NiAl, derived from measurements (three are those of functionals that match molecular beams, one of them RPBE), the mean absolute error was 0.41 eV (46% of the mean size) in rev-vdW-DF2, 0.50 (55%) in r²SCAN+rVV10, 0.35 (39%) in optB88-vdW and 0.16 (18%) in RPBE. On average rev-vdW-DF2 put the 7 from the gas 0.56 eV (77%) too low, the 5 splittings on the surface 0.29 eV (31%) too low and the 3 recombinations 0.28 eV (22%) too high. In rev-vdW-DF2, 29 differences between them of over 0.2 eV (0.87 on average) were 58% off, and 86% had the right sign. So rev-vdW-DF2 missed our pass mark (0.2 eV and 25%, with differences under 50% off and 85% right in sign). RPBE met it. Trends between faces are barely tested. No measured case had a halogen, a precursor or a large ligand, or was on Mo or a silicide.", "That check is of clean faces. Among spectators only two values were checked, water's binding among O on Ru and CO's barrier to burning among O on Rh (with 0.44 of a layer, against the measured 0.5), and the mean absolute error was 0.18 eV (20% of the mean size) in rev-vdW-DF2, 0.33 (37%) in r²SCAN+rVV10, 0.18 (21%) in optB88-vdW and 0.27 (30%) in RPBE. These are too few for a pass.", "A lower arrangement may exist. A fragment that is no step's reactant has seldom had such a start.", "Of 161 random states and tops on covered faces, a search twice as long from another seed found one lower by over 0.1 eV for 29 (18%), by 1.12 eV at most, and only a higher one for 25. It found one for 1 of the 2 that had none.", "In 14 random cases with no spin in the narrower cells, VASP's r²SCAN+rVV10 gave the saddles' heights over their two ends within 0.008 eV of this program's on average (1.0% of their mean size), and 0.04 eV at worst."], "outcome": "The top is a saddle that was converged on DFT's forces, with a negative curvature along its mode. DFT relaxations from its two sides gave the structures before and after it. Those could stop at 0.05 eV/Å, so either may be a shelf and no true minimum. The saddle's mode hardly changes the reacting Si–H distance, so it's mainly another motion, such as a turn, a slide or an approach to the slab.", "top_above_the_reactants_eV": {"covered": {"rev-vdW-DF2": 1.12, "r²SCAN+rVV10": 1.08, "optB88-vdW": 1.42, "RPBE": 2.0, "range": "0.92 eV, 65% of their mean size (0.34 eV without RPBE)"}, "clean": {"rev-vdW-DF2": 0.26, "r²SCAN+rVV10": 0.27, "optB88-vdW": 0.35, "RPBE": 0.42}}, "top_above_the_free_molecule_eV": {"covered": {"rev-vdW-DF2": 0.68, "r²SCAN+rVV10": 0.64, "optB88-vdW": 0.81, "RPBE": 2.32, "range": "1.68 eV, 151% of their mean size (0.17 eV without RPBE)", "signs": "agree"}, "clean": {"rev-vdW-DF2": -0.28, "r²SCAN+rVV10": -0.25, "optB88-vdW": -0.28, "RPBE": 0.7}}, "top_above_the_products_eV": {"covered": {"r²SCAN+rVV10": 0.73, "optB88-vdW": 0.77, "RPBE": 0.72}, "clean": {"rev-vdW-DF2": 1.52, "r²SCAN+rVV10": 1.72, "optB88-vdW": 1.59, "RPBE": 1.65}}, "reaction_energy_eV": {"covered": {"r²SCAN+rVV10": 0.35, "optB88-vdW": 0.65, "RPBE": 1.29, "signs": "agree"}, "clean": {"rev-vdW-DF2": -1.26, "r²SCAN+rVV10": -1.45, "optB88-vdW": -1.23, "RPBE": -1.23}}, "rise_of_the_top_from_the_clean_face_eV": {"rev-vdW-DF2": 0.96, "r²SCAN+rVV10": 0.89, "optB88-vdW": 1.1, "RPBE": 1.62, "range": "0.73 eV, 64% of their mean size (0.21 eV without RPBE)", "signs": "agree"}, "rates": {"about": "By transition-state theory, at kT/h over the highest in free energy of the top and the two sides, with no tunnelling, diffusion or count of equivalent paths. Where two fragments meet, a constant is per site, and is to be multiplied by both coverages. The adsorbate's atoms vibrate harmonically on a rigid slab, with imaginary modes and those under 50 cm⁻¹ raised to that, which understates the entropy of what is loosely bound. They leave out the layer's own vibrations and the entropy of its arrangements.", "°C": [200, 300, 400], "forward": {"rev-vdW-DF2_zero_point_change_to_the_top_eV": -0.03, "rev-vdW-DF2_prefactor_over_the_top_at_300_°C_per_s": "3.5e+11", "log10_rate_constant_per_s": {"rev-vdW-DF2": [0.0, 2.0, 3.4], "r²SCAN+rVV10": [0.4, 2.3, 3.7], "optB88-vdW": [-3.2, -0.7, 1.1], "RPBE": [-9.4, -5.8, -3.2], "range": [9.8, 8.1, 6.9], "range_without_RPBE": [3.6, 3.0, 2.6]}}, "backward": {"rev-vdW-DF2_zero_point_change_to_the_top_eV": -0.01, "rev-vdW-DF2_prefactor_over_the_top_at_300_°C_per_s": "1.4e+13", "log10_rate_constant_per_s": {"rev-vdW-DF2": [6.5, 7.7, 8.6], "r²SCAN+rVV10": [5.5, 6.8, 7.8], "optB88-vdW": [5.0, 6.5, 7.5], "RPBE": [5.6, 7.0, 7.9], "range": [1.5, 1.2, 1.1], "range_without_RPBE": [1.5, 1.2, 1.1]}}, "from_the_gas": {"about": "Of an ideal gas that is trapped at every collision, and then either leaves or takes this step, on 15 sites a nm². It assumes a free way to where the path begins, which may be a ready hole in the layer, so the real chance may be orders of magnitude lower.", "collisions_per_site_and_s_at_10_Pa": [8400.0, 7600.0, 7000.0], "log10_chance_per_collision_if_the_way_in_is_free": {"rev-vdW-DF2": [-12.4, -11.0, -10.0], "r²SCAN+rVV10": [-12.0, -10.7, -9.7], "optB88-vdW": [-13.9, -12.2, -11.1], "RPBE": [-30.0, -25.5, -22.4], "range": [18.0, 14.8, 12.7], "range_without_RPBE": [1.9, 1.5, 1.4]}}}, "in_rev-vdW-DF2": {"apart": {"Si3H8*": "it lies clear of the slab", "H*": "H to 1 W", "SiH3SiH2SiH2*": "Si to 1 Si and 1 W; H to 1 Si"}, "along_the_path": {"before": {"eV_against_the_top_on_the_structures_mesh": -0.23, "parting_Si8–H10_Å": 1.62, "bonded": "Si to 1 W; H to 1 W"}, "top": {"eV_against_the_top_on_the_structures_mesh": 0.0, "parting_Si8–H10_Å": 1.82, "bonded": "Si to 1 Si and 1 W; H to 1 W"}, "after": {"eV_against_the_top_on_the_structures_mesh": -0.12, "parting_Si8–H10_Å": 2.15, "bonded": "Si to 1 Si and 1 W; H to 1 Si and 1 W"}}, "at_the_top": {"bonds_to_the_slab_Å": {"Si8–W(s)": [2.77], "Si8–Si(s)": [2.82], "H10–W(s)": [1.77]}, "own_bonds_Å": {"Si1–H2": 1.49, "Si1–H3": 1.49, "Si1–H4": 1.49, "Si1–Si5": 2.35, "Si5–H6": 1.49, "Si5–H7": 1.5, "Si5–Si8": 2.35, "Si8–H9": 1.5, "Si8–H10": 1.82, "Si8–H11": 1.52}, "bader_charge_e": -0.17, "bader_charges_e": {"Si1": 1.98, "Si5": 1.35, "Si8": 1.35}, "work_function_eV": {"the_layer_alone": 5.37, "with_it": 4.9}, "wavenumbers_cm-1": "219i 38 43 75 82 102 119 183 229 375 397 432 469 505 525 553 622 655 733 808 853 897 915 919 930 1727 1982 2122 2129 2146 2154 2159 2165", "to_the_nearest_spectators_Å": ["H11–Br(l) 2.94", "H7–Br(l) 3.01", "H9–Br(l) 3.10"], "structure_Å": "Si1 0.00 0.00 5.02; H2 0.41 1.39 5.36; H3 1.22 -0.81 4.74; H4 -0.71 -0.59 6.19; Si5 -1.40 -0.02 3.13; H6 -1.94 1.34 2.79; H7 -2.56 -0.94 3.35; Si8 -0.16 -0.93 1.36; H9 -0.29 -2.42 1.48; H10 -1.16 -1.33 -0.11; H11 1.33 -0.78 1.59; W(s) -0.68 -0.04 -1.22; Si(s) 1.81 -0.84 -0.66; Br(l) 3.94 -1.98 2.23; Br(l) -5.37 -1.43 2.38; Br(l) 1.28 -4.97 2.27"}}, "notes": ["The two faces' tops are bound in unlike ways, so their difference includes a change of path.", "In RPBE the reactant lies above the free molecule at this structure, so barriers and rates from that state mean little there."], "notes_on_the_results": {"doubts": ["Si3H8*, with the layer, moves an atom of the slab by about 0.97 Å, so it doesn't simply lie on the face as that was cut.", "H*, with the layer, moves an atom of the slab by about 1.59 Å, so it doesn't simply lie on the face as that was cut.", "SiH3SiH2SiH2*, with the layer, moves an atom of the slab by about 1.56 Å, so it doesn't simply lie on the face as that was cut.", "The top, with the layer, moves an atom of the slab by about 1.38 Å, so it doesn't simply lie on the face as that was cut."]}, "run_times": ["a search for a fragment's layers with the learned potential PET-MAD (100 atoms): 1,198 s on 16 vCPUs (AMD EPYC).", "anneals by molecular dynamics, and relaxations with a learned potential, and not DFT (92 atoms): 98 s on one shared H100.", "relaxations with a learned potential, and not DFT (92 atoms): 2 s on one shared H100.", "rev-vdW-DF2 relaxation of a slab in our DFT code, 5 runs (92 atoms): 66 to 157 s each on 16 vCPUs (AMD EPYC, Intel Xeon).", "rev-vdW-DF2 single point on a slab in our DFT code, with a search for lower electronic states, 4 runs (92 to 103 atoms): 22 to 293 s each on 16 vCPUs (AMD EPYC).", "a search for a fragment's poses with the learned potential PET-MAD (95 atoms): 637 s on 16 vCPUs (AMD EPYC).", "a search for a step's saddles with the learned potential PET-MAD, 2 runs (95 to 103 atoms): 1,404 to 1,996 s each on 16 vCPUs (AMD EPYC).", "a search for a fragment's poses among spectators with the learned potential PET-MAD (103 atoms): 556 s on 16 vCPUs (AMD EPYC).", "rev-vdW-DF2 search for a saddle and its ends in our DFT code, with the learned potential PET-MAD choosing the steps (103 atoms): 964 s on 16 vCPUs (Intel Xeon).", "r²SCAN+rVV10 single point on a slab in our DFT code, with a search for lower electronic states, 2 runs (92 to 103 atoms): 133 to 189 s each on 16 vCPUs (AMD EPYC, Intel Xeon).", "optB88-vdW single point on a slab in our DFT code, with a search for lower electronic states, 2 runs (92 to 103 atoms): 52 to 83 s each on 16 vCPUs (AMD EPYC, Intel Xeon).", "RPBE single point on a slab in our DFT code, with a search for lower electronic states, 2 runs (92 to 103 atoms): 75 to 116 s each on 16 vCPUs (Intel Xeon).", "rev-vdW-DF2 force constants of an adsorbate by finite differences in our DFT code, 2 runs (103 atoms): 407 to 1,010 s each on 16 vCPUs (AMD EPYC, Intel Xeon)."]}